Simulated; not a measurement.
{"formula": "Y5CoRh4", "space_group": "P4/mmm", "property": "magnetic moments under pressure", "method": {"name": "r²SCAN, from cells of slightly less and more volume with the shape and atoms relaxed, at 0 K", "program": "dft", "known_error": "In our tests of r²SCAN on three strongly magnetic metals, the net moment's fall with pressure was within 12% of the measured one in two of them, but three times too small in YFe₂, and in 29 crystals whose d ln m/d ln V was 1 or more, another meta-GGA found no magnetic order in half, and typically differed by a factor of two in the rest."}, "notes": ["The remaining notes are on the crystal's structure and ground state.", "r²SCAN puts the magnetic metals Cr, Fe and Co too low in energy beside many of their compounds, so one that has been made can seem unstable, most of all where that element is among its competing phases.", "r²SCAN can give a metal moments that are too large, or that the real one lacks, and can choose the wrong order."], "structure": {"cell": {"a": 3.409, "c": 17.108}, "sites": [["Y", "1a", 0, 0, 0], ["Y", "2g", 0, 0, 0.2008], ["Y", "2g", 0, 0, 0.401], ["Co", "1d", 0.5, 0.5, 0.5], ["Rh", "2h", 0.5, 0.5, 0.1004], ["Rh", "2h", 0.5, 0.5, 0.3]], "relaxed_in": "r²SCAN", "starting_structure": "a calculated one from the Alexandria database"}, "values": {"log_moment_slope_with_log_volume": 2.03, "hydrostatic_bulk_modulus_GPa": 105}, "ground_state": {"method": "r²SCAN", "program": "dft", "energy_above_hull_meV_per_atom": 17, "magnetic_order": "ferromagnetic"}, "notes_on_the_results": {"notes": ["With 2% less and more volume (steps of 0.02 in ln V), and the shape and atoms relaxed, in the same magnetic order, the pressure changes by +2.18 and −2.01 GPa, which is a bulk modulus of 105 GPa. Each 1% of volume changes a by 0.32% and c by 0.37%.", "The integral of the spin density's size, which is 0.30 μB per atom, changes by −4.02% when squeezed and by +4.10% when stretched, so d ln m/d ln V is 2.03. The net moment changes by +0.003 and −0.003 μB per formula unit."]}, "run_times": {"this_property": ["r²SCAN relaxation in a fixed cell, 7 runs (10 atoms, 400 k-points, spin-polarised): from 14 s to 41 s (both of those: 2 steps) on 16 vCPUs, summing to 2.7 min."]}}